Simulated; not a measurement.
{"series": "Core levels after adsorption of single atoms on β-Si₃N₄(0001) with 6.0 NH₂ and 6.0 NH per nm²", "what_changes": "the element", "about": "These values are gathered from the members' own records, and the series may have further members that aren't given here. A pair of members is compared in the methods that have both. The methods disagree on it if two put it in opposite orders, each by more than any stated margin, and it's otherwise too close to tell if one is within that margin. Signs are counted likewise. A percentage is null where the mean size is within the margin. Agreement between methods doesn't show that they're right.", "quantities": [{"quantity": "shift from the substrate's own line, of a surface atom that the species has changed, in eV", "methods_and_checks": ["Plane-wave PAW DFT in VASP 6.6.1, as the difference of total energies with and without a core hole, corrected on a surface for the hole's periodic images. Each functional takes the same structure, which r²SCAN+rVV10 in our DFT code relaxed, mostly from a learned potential's proposal. Each element's binding energies are tied to one measured line, so the functionals' agreement on their size shows little, and it's their changes between members that test them. The runs have a frozen core, and on our test molecules r²SCAN's 2p shifts of Al, Si, P and S were on average 6 to 7% larger than all-electron PySCF's, by up to 0.6 eV, and some metals' were off by as large a share or more. A small shift whose initial- and final-state parts nearly cancel can be off by a larger one. A member with unlike atoms of an element gives the sort that its note names. Unless the quantity names an element, that atom can be of another element from one member to the next, as the one that binds comes first. Outside metals each face has its own zero, its vacuum level, so a change of binding energy between faces includes that of their potentials, and spectra wouldn't show it as it stands. Members can differ in their site and coverage, and their own records have the known errors."], "members": [{"member": "O", "note": "1s of surface N bonded to 2 H and Si, and to O of the species; its sort is unchecked against measurements", "r²SCAN": 5.15, "HSE06": 5.15, "PBEsol": 4.99}, {"member": "S", "note": "1s of surface N bonded to 2 H and Si, and to S of the species; its sort is unchecked against measurements", "r²SCAN": 3.63, "HSE06": 3.6, "PBEsol": 3.45}], "agreement": {"margin": 0.1, "all methods": {"on_each_member's_sign": {"agree": 2, "disagree": 0}, "on_each_pair's_order": {"agree": 1, "disagree": 0}}, "HSE06 against r²SCAN": {"on_each_member's_sign": {"agree": 2, "disagree": 0}, "on_each_pair's_order": {"agree": 1, "disagree": 0}, "mean_difference": -0.015, "mean_absolute_difference_as_percent_of_the_mean_size": 0.3, "mean_absolute_difference_in_changes_between_members_as_percent_of_their_mean_size": 2.0}, "PBEsol against r²SCAN": {"on_each_member's_sign": {"agree": 2, "disagree": 0}, "on_each_pair's_order": {"agree": 1, "disagree": 0}, "mean_difference": -0.17, "mean_absolute_difference_as_percent_of_the_mean_size": 3.9, "mean_absolute_difference_in_changes_between_members_as_percent_of_their_mean_size": 1.3}}}]}